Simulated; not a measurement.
{"formula": "YAsP4", "space_group": "P2_1/m", "property": "refractive index and optical absorption", "method": {"name": "r²SCAN by independent particles, moved to HSE06's gap, without excitons, local fields, phonons or spin–orbit coupling", "program": "dft", "known_error": "In our tests on 54 crystals with direct gaps over 1.2 eV, it missed the refractive index measured below the gap by 3% on average, while Abbe numbers were about a quarter too high, and absorption near the edge was often only half the measured."}, "notes": ["Coordinates of k are in the reciprocal axes of the conventional cell."], "caution": "Some of these results are doubtful; see the notes after them.", "structure": {"cell": {"a": 5.004, "b": 9.553, "c": 5.418, "beta": 101.84}, "sites": [["Y", "2e", 0.014, 0.25, 0.1562], ["As", "2e", 0.7368, 0.25, 0.6109], ["P", "4f", 0.2887, 0.0255, 0.9042], ["P", "4f", 0.3827, 0.0886, 0.5481]], "relaxed_in": "r²SCAN", "starting_structure": "a calculated one, made by putting other elements into a structure from the Materials Project or the Crystallography Open Database and relaxing it with the learned potential PET-OMat"}, "values": {"refractive_index_at_long_wavelengths": 3.37, "electronic_permittivity": 11.3, "refractive_index_at_589_nm": 3.86, "refractive_index_at_589_nm_by_polarisation": {"at 5° from c": 3.52, "along b": 3.94, "nearly perpendicular to the bc plane": 4.11}, "birefringence_at_long_wavelengths": 0.175, "birefringence_at_589_nm": 0.592, "abbe_number": null, "onset_of_direct_absorption_at_1_per_μm_eV": 1.31, "onset_above_band_gap_eV": 0.52, "onset_of_direct_absorption_at_10_per_μm_eV": 2.22, "direct_absorption_at_589_nm_per_μm": 7.9, "efficiency_of_an_ideal_solar_cell_0.5_μm_thick_by_direct_absorption_percent": 15.9}, "ground_state": {"method": "r²SCAN", "program": "dft", "energy_above_hull_meV_per_atom": 15, "magnetic_order": "none"}, "notes_on_the_results": {"notes": ["Every transition is moved up by 0.34 eV, which makes the least direct gap 1.26 eV, as in HSE06. The band gap in HSE06 is 0.79 eV, and without phonons nothing is absorbed between the two.", "The transition across r²SCAN's least direct gap, at a point near k = (0, 0.12, 0.5), is weak: its Kane energy 2|p|²/m is 0.31 eV, as a mean over polarisations. The first transition at that point whose mean Kane energy is 1 eV or more lies 2.04 eV higher.", "Some polarisation reaches 1 per μm at 1.27 eV, and at 1.60 eV all of them do, a spread of 0.33 eV. The first polarisation lies at 13° from c and the last at 33° from a, 81° apart.", "Up to 8 eV, the mean ε₂, smoothed, has a peak of 16 at 5.5 eV.", "Light of 589 nm lies above the direct gap, so the index there is the real part of a complex one, which we haven't tested and which can change fast with the wavelength. The mean index rises by 0.2314 from 656 to 486 nm, for an Abbe number of 12.4, which doesn't count, since the crystal absorbs at or near those wavelengths.", "Sunlight (AM1.5G) offers 55.4 mA/cm² above the band gap of 0.79 eV, of which a film 500 nm thick on a mirror, with no reflection at its front, absorbs 35.1 by direct transitions. With only the radiative loss of a perfect absorber with that gap, a film's efficiency would be 15.9%. With so indirect a gap a real film also absorbs with a phonon's help, as silicon does, and could be far more efficient.", "The onsets share the error of HSE06's gap. In our tests on 27 semiconductors to which it gave under 1 eV, HSE06 missed the measured gap by 0.2 eV on average.", "The remaining notes are on the crystal's structure and ground state.", "In r²SCAN, a gap as narrow as this crystal's is often half the real one, or less."]}, "run_times": {"this_property": ["HSE06 single point with band energies (12 atoms, 64 k-points, bands at 4 k-points): 32 s on 16 vCPUs (Intel Xeon).", "r²SCAN single point with independent-particle optics, 2 runs (12 atoms, 144 k-points): 26 s (1 k-point for the optics, 28 empty bands) and 13 min (59 empty bands) on 4 vCPUs (AMD EPYC).", "Together these used 61 vCPU-minutes."]}}